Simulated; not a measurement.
{"formula": "TaNi2Ir", "space_group": "P4/mmm", "property": "Mössbauer parameters", "of": {"nucleus": "193Ir"}, "method": {"name": "r²SCAN", "program": "dft", "known_error": "These runs use's own PAW data, which differ from the ground state's."}, "notes": ["Spin–orbit coupling is left out, which can move the gradients at and beside Ta and Ir. In our tests it moved some heavy elements' by next to nothing, and Bi's in Bi₂Se₃ by over half."], "caution": "The crystal's structure or ground state is in some doubt; see the notes after the results.", "structure": {"cell": {"a": 3.72, "c": 3.775}, "sites": [["Ta", "1a", 0, 0, 0], ["Ni", "2e", 0, 0.5, 0.5], ["Ir", "1c", 0.5, 0.5, 0]], "relaxed_in": "r²SCAN", "starting_structure": "a calculated one from the Alexandria database"}, "values": {"sites": {"Ir": {"isomer_shift_mm_per_s": 1.17, "quadrupole_splitting_mm_per_s": -1.75, "Vzz_1e21_V_per_m2": -11.3, "asymmetry": 0, "Vzz_axis": "along c"}}}, "ground_state": {"method": "r²SCAN", "program": "dft", "energy_above_hull_meV_per_atom": 27, "magnetic_order": "none"}, "notes_on_the_results": {"notes": ["The parameters are for atoms at rest. Velocities are for the γ ray of 73 keV. The splitting has the sign of eQVzz, for the ground level's tabulated quadrupole moment Q of +751 mb (Stone, IAEA, INDC(NDS)-0833, 2021).", "By Löwdin's projections in the DFT code, Ir's d orbitals hold 8.04 electrons, and dxy + dx²−y² − (dxz + dyz)/2 − dz² is −0.06, with z along the axis of Vzz. These counts move charge from anions to cations, so they compare only between sites with like neighbours, and to about 0.03 electron. A positive imbalance makes Vzz more positive, but uneven p orbitals, which aren't counted, often outweigh it.", "The isomer shift is against Ir metal, from the density at the nucleus by a straight line that is fitted to the measured shifts of 7 sites. So few sites make the known error itself unsure, and five of them are complex ions, which we calculated in salts of our own choice.", "The remaining notes are on the crystal's structure and ground state.", "The crystal lies 27 meV per atom above another structure of this formula, one from OQMD in space group Cmcm."]}, "run_times": {"this_property": ["r²SCAN single point with electric field gradients (4 atoms, 18,522 k-points): 2.8 min on 4 vCPUs (Intel Xeon).", "r²SCAN single point with electric field gradients on a coarser k-mesh as a check (4 atoms, 7,260 k-points): 38 s on 4 vCPUs (Intel Xeon).", "r²SCAN single point (4 atoms, 3,888 k-points): 52 s on 4 vCPUs (Intel Xeon).", "Together these used 17 vCPU-minutes."]}}